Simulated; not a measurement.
{"formula": "Li2Be2S3", "space_group": "C2/c", "property": "orbital make-up of the electronic states", "method": {"name": "r²SCAN, with Löwdin's projections of the states", "program": "our DFT code", "known_error": "In our tests on 61 crystals, our DFT code and VASP agreed within 0.05 eV on a centre and 1 point on a share nine times in ten, but another choice of orbitals often changes a share by 10 to 60% of itself, and typically moves a centre by 0.1 eV, or by 0.3 for an early metal's d and 0.7 for a metal's p."}, "notes": ["Our DFT code projects the states on free atoms' orbitals, made orthogonal by Löwdin's method, and our own script averages over energy, so counts and shares are approximate.", "A shell's centre is the mean energy of the middle 80% of its filled states, over all its element's atoms, and its marks are the means around their 10% and 90% points. Its count includes its share of the bonds, so a formally empty shell has one too.", "Energies are from the valence-band top, and states are counted down to −17 eV. A shell may have gaps between its marks, so its centre is a mean and needn't be a level. Weight in a distant band can pull a mark far out, and the centre too.", "The shares of the highest filled and the lowest empty state are means over any states that are degenerate with them. Those within 0.3 eV can differ, since a flatter band nearby can outweigh that state.", "The remaining notes are on the crystal's structure and ground state.", "The gap in r²SCAN is typically 20 to 30% too narrow, by our tests."], "caution": "Some of these results are doubtful; see the notes after them.", "values": {"filled_shells": {"S 3p": {"electrons_per_atom": 4.8, "centre_eV": -2.32, "lower_mark_eV": -4.6, "upper_mark_eV": -0.6}}, "shares_within_0.3_eV_of_the_valence_band_top_percent": {"S 3p": 96, "the rest": 4}, "shares_within_0.3_eV_of_the_conduction_band_bottom_percent": {"S 3p": 5, "the rest": 95}, "shares_of_the_highest_filled_state_percent": {"S 3p": 97, "the rest": 3}, "shares_of_the_lowest_empty_state_percent": {"S 3p": 4, "the rest": 96}}, "structure": {"cell": {"a": 13.329, "b": 11.431, "c": 6.094, "beta": 116.98}, "sites": [["Li", "4e", 0, 0.0707, 0.25], ["Li", "4e", 0, 0.779, 0.25], ["Li", "8f", 0.0984, 0.4166, 0.6527], ["Be", "8f", 0.1862, 0.2363, 0.266], ["Be", "8f", 0.2112, 0.079, 0.7926], ["S", "8f", 0.1164, 0.3853, 0.0589], ["S", "8f", 0.1375, 0.222, 0.5512], ["S", "8f", 0.1506, 0.076, 0.0657]], "relaxed_in": "r²SCAN", "starting_structure": "a calculated one from the Alexandria database"}, "ground_state": {"method": "r²SCAN", "program": "our DFT code", "energy_above_hull_meV_per_atom": 52, "magnetic_order": "none"}, "notes_on_the_results": {"notes": ["The rest of the states lies in shells that aren't named, such as most elements' outer s, or in no orbital, as between the atoms. At the conduction-band bottom it is so large that the named shells are a poor description. Most metals' empty p shells aren't projected on, so their neighbours' counts and shares take in part of that weight."]}, "run_times": {"this_property": ["Our DFT code, r²SCAN single point with density of states (28 atoms, 45 k-points, 490-point k-mesh for the density of states): 55 s on 16 vCPUs (Intel Xeon)."]}}